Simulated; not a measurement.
{"material": "amorphous SiO₂/largely crystalline HfO₂ with an oxide layer of Sc, at 3.6×10¹⁴ cations/cm²", "family": "thinner and thicker dipole layers between amorphous silica and largely crystalline hafnia", "design": {"dopant": "Sc", "codopant": null, "share": 50, "cations": 4}, "added_cations_1e14_per_cm2": {"Sc": 3.63}, "method": "Learned potentials made this structure. NEP89 quenched the two films, and PET-MAD relaxed them, and then, with every mass set to 25 u, melted the middle of the stack at 5000 K, held it at 3200 K for 4.5 ps, cooled it to 1400 K in 9 ps and then to 100 K, and relaxed it. r²SCAN at 500 eV (PAW, Γ point, dipole correction) then relaxed it for up to 12 steps, towards 0.12 eV/Å. Atoms tagged 0 stayed where the potentials put them, and those tagged 2 moved as one body. The undoped stacks' and crystalline oxides' values were calculated beforehand in the DFT code, with the same PAW files. A threshold shift is the vacuum step of a blank, which is the same stack with a layer of HfO₂, less this stack's. The blank's layer has as many cations as this one. What HSE06 adds to the blank is taken from a blank with eight. No cell was tested for whether bonds still join the silica to the hafnia.", "check_against_measurements": "At this dose the method failed its check. With La, Al and Y, mean shifts from the blank were 0.165 V off, where predicting no shift gives 0.166, though the three came out in the measured order. From the stack with no layer, which wasn't the check's zero, they were 0.05 V off. The measured values were interpolated or scaled from other doses, and the other elements and quantities are unchecked at this one. Measured with Sc alone, in other stacks: −0.05 V for a whole film of its oxide, with fixed charge taken out (Adachi et al., ECS Transactions 11(4), 157, 2007).", "limits": "There is no silicon channel, gate metal or fixed charge, and the layer was put at the interface by hand. The potentials have no explicit long-range electrostatics. PET-MAD's energies favour large dipoles more than r²SCAN's do, so it probably exaggerates differences between layers. The slab's free faces can set its gap. The melt's height is fixed by an assumed volume for each oxide, which the added thickness mostly repeats.", "note": "This is one small glass. Its step scatters from glass to glass by 0.6 to 1.2 V, depending on the layer, so only the mean of many is a prediction. A state's shares are as the DFT code divides it among the atoms, and another division would give other shares.", "zero_of_the_shifts": "The blank only adds HfO₂ to HfO₂, which should shift nothing, yet its vacuum step lies 0.21 ± 0.05 V from that of the stack with no layer, for an unknown cause. So the zero of these shifts is unsure by about that much, and those from the blank were mostly more negative than the measured ones. This layer's mean shift is negative from the blank and positive from the stack with no layer, so the calculation doesn't show which way it moves a threshold.", "threshold_shift_of_all_cells_V": {"mean": -0.007, "standard_error": 0.067, "cells": 128, "mean_from_the_stack_with_no_layer": 0.206}, "r2SCAN": {"vacuum_step_hafnia_less_silica_eV": -1.573, "slab_gap_eV": 4.455, "highest_filled_state_shares": {"Si": 0.03, "O": 0.96, "Hf": 0.01, "Sc": 0.01}, "lowest_empty_state_shares": {"Si": 0.0, "O": 0.4, "Hf": 0.6, "Sc": 0.01}, "threshold_shift_V": 0.411, "largest_force_left_eV_per_angstrom": 0.072, "dopants": {"Sc": {"effective_coordination_number": 4.77, "oxygen_bond_angstrom": 2.054, "share_of_its_oxygens_on_Si": 0.35, "share_of_its_oxygens_on_Hf": 0.82}}, "Si_O_Si_bridges": 44, "oxygens_on_one_Si": 8, "O_O_bonds": 0}, "structure_from_the_learned_potentials": {"cell_angstrom": [10.5, 10.5, 28.0], "elements": "Si Si O O Si O O Si O Si Si Si O O O O Si Si O O O O Si O O O O O Si O Si O O O O O Si O Si O Si O O O O O O O O O Si O Si Si Si Si O Si O O O O O Si Si O O O O O O Si O Hf O Hf O O O O O O O O O Hf O Hf Hf O O O O O O Hf Hf O Hf Hf O O O O O O Hf Hf O Hf Hf Hf O O Hf O Hf O O Hf O Hf O O Hf Hf O Hf O O O O O O Hf O O O O Hf O Hf O O O O Sc Sc O O Sc O O Sc", "tags": "0110000100011010001011010101101001010110101110000001011100011110110101012221211111212112122112121111211222211121222122222222121122211122112211111111111111", "positions_angstrom": [[4.136, 7.156, 6.494], [7.367, 10.264, 12.46], [7.768, 2.398, 11.004], [8.192, 3.64, 8.812], [0.783, 10.255, 6.146], [3.46, 0.611, 9.178], [5.888, 6.121, 8.713], [2.763, 6.395, 10.946], [10.328, 5.417, 8.091], [1.398, 2.364, 6.64], [1.23, 7.497, 6.065], [5.548, 8.999, 14.382], [0.119, 8.351, 12.173], [1.045, 3.868, 6.216], [2.642, 2.693, 10.325], [9.166, 0.664, 9.011], [3.33, 0.616, 7.571], [4.938, 7.411, 9.109], [7.462, 5.487, 13.371], [4.761, 0.127, 7.031], [4.516, 1.487, 14.108], [5.496, 7.519, 15.082], [5.347, 4.935, 7.69], [3.204, 0.521, 11.852], [4.253, 4.158, 8.6], [6.608, 8.989, 13.152], [7.31, 9.97, 7.247], [1.46, 6.412, 9.965], [9.303, 8.338, 11.17], [4.71, 5.647, 6.375], [8.734, 3.448, 10.307], [0.608, 2.029, 8.02], [0.932, 1.259, 5.51], [1.075, 0.582, 10.24], [3.703, 7.352, 8.053], [3.506, 4.952, 11.04], [5.804, 9.42, 7.315], [5.212, 2.903, 10.63], [8.61, 5.814, 12.349], [8.168, 1.87, 6.866], [0.009, 1.478, 9.417], [9.794, 10.191, 6.742], [7.88, 0.773, 13.608], [6.16, 0.593, 11.679], [2.163, 6.651, 12.494], [0.265, 6.257, 5.622], [1.03, 7.616, 7.694], [5.348, 8.243, 6.247], [2.071, 10.156, 7.164], [5.714, 8.797, 8.819], [7.937, 3.423, 7.239], [10.194, 2.774, 10.313], [8.584, 0.428, 7.489], [2.611, 1.071, 10.468], [3.905, 3.682, 10.115], [0.669, 7.148, 13.11], [6.418, 3.913, 7.062], [10.377, 4.962, 6.529], [2.784, 7.264, 5.637], [4.053, 7.348, 10.511], [0.992, 7.249, 14.701], [8.774, 4.828, 11.08], [10.118, 5.909, 12.996], [0.256, 6.779, 8.86], [3.47, 0.383, 13.456], [8.512, 9.737, 11.392], [2.973, 2.084, 6.941], [9.754, 7.802, 9.661], [0.846, 8.879, 5.295], [8.262, 7.238, 11.681], [8.918, 4.305, 6.284], [6.3, 2.209, 11.594], [3.494, 0.273, 22.641], [10.114, 7.271, 21.178], [5.98, 2.022, 20.878], [8.685, 5.374, 18.557], [5.978, 5.521, 20.885], [4.564, 7.199, 18.985], [9.887, 3.709, 19.012], [10.027, 5.444, 17.039], [7.42, 0.218, 18.897], [1.82, 9.05, 16.964], [0.729, 9.02, 20.885], [6.909, 1.758, 16.995], [0.726, 5.522, 20.891], [0.669, 7.388, 17.076], [9.834, 9.044, 16.969], [2.201, 2.022, 22.27], [5.973, 10.45, 17.486], [8.742, 3.77, 22.646], [8.703, 2.027, 20.682], [9.911, 0.273, 19.012], [6.047, 10.202, 15.415], [3.456, 2.029, 20.686], [9.818, 2.02, 17.016], [10.114, 3.771, 21.174], [3.208, 2.04, 18.557], [4.588, 5.406, 17.03], [0.554, 3.621, 17.148], [8.468, 1.944, 18.522], [5.979, 9.02, 20.882], [7.408, 3.674, 18.713], [6.463, 3.73, 15.46], [3.454, 9.019, 20.689], [3.492, 3.771, 22.644], [8.7, 5.52, 20.689], [2.2, 5.52, 22.274], [3.081, 9.018, 18.577], [4.489, 9.005, 17.17], [8.695, 9.102, 18.59], [2.2, 9.02, 22.273], [3.021, 2.503, 15.215], [8.742, 0.274, 22.636], [8.741, 7.271, 22.648], [7.449, 9.02, 22.27], [9.629, 7.249, 18.942], [10.117, 0.272, 21.169], [6.301, 3.77, 22.695], [3.451, 5.52, 20.688], [7.451, 2.022, 22.266], [3.491, 7.27, 22.642], [4.867, 0.272, 21.171], [6.304, 0.273, 22.695], [1.051, 3.77, 22.701], [3.192, 5.565, 18.533], [7.449, 5.52, 22.272], [2.046, 3.83, 18.538], [5.906, 3.81, 17.37], [1.054, 0.272, 22.696], [1.051, 7.273, 22.705], [6.301, 7.272, 22.698], [2.168, 0.918, 14.266], [4.63, 0.408, 18.966], [2.095, 0.301, 18.827], [4.863, 3.771, 21.17], [8.703, 9.017, 20.687], [4.342, 2.373, 16.837], [1.917, 7.268, 18.779], [0.729, 2.023, 20.882], [4.864, 7.269, 21.172], [1.356, 3.814, 15.251], [5.601, 7.213, 17.092], [7.069, 5.839, 17.486], [1.884, 1.896, 16.89], [7.003, 8.613, 17.627], [3.779, 4.304, 14.385], [0.675, 0.232, 17.335], [5.808, 4.672, 13.928], [4.574, 3.754, 19.051], [2.131, 5.933, 16.721], [6.567, 1.705, 14.748], [6.233, 2.97, 13.009], [4.062, 9.411, 13.802], [2.269, 5.516, 14.803]]}, "structure_after_r2SCAN": {"cell_angstrom": [10.5, 10.5, 28.0], "elements": "Si Si O O Si O O Si O Si Si Si O O O O Si Si O O O O Si O O O O O Si O Si O O O O O Si O Si O Si O O O O O O O O O Si O Si Si Si Si O Si O O O O O Si Si O O O O O O Si O Hf O Hf O O O O O O O O O Hf O Hf Hf O O O O O O Hf Hf O Hf Hf O O O O O O Hf Hf O Hf Hf Hf O O Hf O Hf O O Hf O Hf O O Hf Hf O Hf O O O O O O Hf O O O O Hf O Hf O O O O Sc Sc O O Sc O O Sc", "tags": "0110000100011010001011010101101001010110101110000001011100011110110101012221211111212112122112121111211222211121222122222222121122211122112211111111111111", "positions_angstrom": [[4.136, 7.156, 6.494], [7.325, 10.16, 12.361], [7.768, 2.316, 10.96], [8.192, 3.64, 8.812], [0.783, 10.255, 6.146], [3.46, 0.611, 9.178], [5.888, 6.121, 8.713], [2.774, 6.363, 10.917], [10.328, 5.417, 8.091], [1.398, 2.364, 6.64], [1.23, 7.497, 6.065], [5.525, 8.817, 14.255], [0.11, 8.298, 12.159], [1.045, 3.868, 6.216], [2.645, 2.659, 10.37], [9.166, 0.664, 9.011], [3.33, 0.616, 7.571], [4.938, 7.411, 9.109], [7.458, 5.396, 13.374], [4.761, 0.127, 7.031], [4.491, 1.298, 13.996], [5.492, 7.33, 14.936], [5.347, 4.935, 7.69], [3.194, 0.369, 11.778], [4.253, 4.158, 8.6], [6.563, 8.867, 13.01], [7.31, 9.97, 7.247], [1.468, 6.402, 9.948], [9.291, 8.28, 11.158], [4.71, 5.647, 6.375], [8.716, 3.404, 10.3], [0.608, 2.029, 8.02], [0.932, 1.259, 5.51], [1.057, 0.561, 10.223], [3.703, 7.352, 8.053], [3.522, 4.924, 11.02], [5.804, 9.42, 7.315], [5.22, 2.843, 10.555], [8.586, 5.749, 12.339], [8.168, 1.87, 6.866], [0.005, 1.478, 9.412], [9.794, 10.191, 6.742], [7.836, 0.642, 13.525], [6.142, 0.5, 11.564], [2.16, 6.588, 12.462], [0.265, 6.257, 5.622], [1.03, 7.616, 7.694], [5.348, 8.243, 6.247], [2.071, 10.156, 7.164], [5.714, 8.797, 8.819], [7.937, 3.423, 7.239], [10.193, 2.771, 10.315], [8.584, 0.428, 7.489], [2.593, 1.032, 10.456], [3.906, 3.644, 10.101], [0.656, 7.069, 13.059], [6.418, 3.913, 7.062], [10.377, 4.962, 6.529], [2.784, 7.264, 5.637], [4.058, 7.332, 10.512], [0.956, 7.11, 14.653], [8.686, 4.787, 11.059], [10.126, 5.819, 12.914], [0.256, 6.779, 8.86], [3.445, 0.189, 13.37], [8.495, 9.673, 11.315], [2.973, 2.084, 6.941], [9.737, 7.767, 9.652], [0.846, 8.879, 5.295], [8.26, 7.188, 11.696], [8.918, 4.305, 6.284], [6.288, 2.116, 11.514], [3.44, 0.038, 22.478], [10.06, 7.036, 21.014], [5.926, 1.786, 20.714], [8.655, 5.15, 18.399], [5.923, 5.285, 20.721], [4.524, 6.977, 18.83], [9.857, 3.479, 18.845], [9.978, 5.224, 16.872], [7.387, -0.011, 18.743], [1.782, 8.832, 16.814], [0.674, 8.784, 20.722], [6.852, 1.556, 16.88], [0.672, 5.286, 20.727], [0.63, 7.173, 16.917], [9.792, 8.821, 16.806], [2.147, 1.787, 22.106], [5.934, 10.229, 17.357], [8.688, 3.535, 22.482], [8.649, 1.791, 20.518], [9.873, 0.046, 18.842], [6.016, 10.011, 15.291], [3.402, 1.793, 20.522], [9.761, 1.807, 16.838], [10.059, 3.536, 21.011], [3.155, 1.824, 18.395], [4.547, 5.201, 16.872], [0.504, 3.401, 16.981], [8.431, 1.718, 18.36], [5.924, 8.785, 20.719], [7.387, 3.454, 18.578], [6.441, 3.56, 15.361], [3.4, 8.784, 20.525], [3.438, 3.535, 22.48], [8.646, 5.285, 20.526], [2.146, 5.284, 22.111], [3.033, 8.805, 18.418], [4.451, 8.783, 17.02], [8.662, 8.874, 18.425], [2.145, 8.784, 22.109], [2.976, 2.317, 15.08], [8.688, 0.038, 22.472], [8.687, 7.036, 22.484], [7.394, 8.784, 22.107], [9.595, 7.023, 18.785], [10.062, 0.036, 21.005], [6.247, 3.534, 22.532], [3.397, 5.285, 20.524], [7.396, 1.787, 22.102], [3.437, 7.035, 22.479], [4.812, 0.036, 21.008], [6.249, 0.038, 22.532], [0.997, 3.534, 22.538], [3.14, 5.352, 18.369], [7.394, 5.284, 22.109], [2.007, 3.616, 18.369], [5.872, 3.611, 17.26], [0.999, 0.037, 22.532], [0.997, 7.038, 22.542], [6.246, 7.036, 22.534], [2.139, 0.703, 14.179], [4.58, 0.181, 18.815], [2.046, 0.087, 18.656], [4.809, 3.535, 21.007], [8.648, 8.782, 20.524], [4.298, 2.174, 16.687], [1.876, 7.044, 18.625], [0.674, 1.788, 20.719], [4.809, 7.034, 21.008], [1.311, 3.609, 15.085], [5.566, 6.999, 16.953], [7.013, 5.62, 17.388], [1.831, 1.694, 16.736], [6.967, 8.39, 17.473], [3.746, 4.122, 14.267], [0.632, 0.01, 17.148], [5.781, 4.552, 13.861], [4.53, 3.526, 18.901], [2.081, 5.696, 16.57], [6.514, 1.554, 14.654], [6.187, 2.849, 12.939], [4.028, 9.21, 13.694], [2.213, 5.313, 14.644]]}, "run_times": ["melt and quench of 2 cells with the learned potential PET-MAD, 64 runs (154 atoms): 1,883 to 4,346 s each on 4 vCPUs (AMD EPYC, Intel Xeon).", "r²SCAN relaxation, 128 runs (154 atoms): 101 to 874 s each on 16 vCPUs (AMD EPYC, Intel Xeon).", "HSE06 single point, 4 runs (154 atoms): 328 to 434 s each on 16 vCPUs (AMD EPYC)."]}